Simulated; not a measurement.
{"formula": "ZnMn4S8", "space_group": "F-43m", "property": "relaxed structure and formation energy", "method": {"name": "r²SCAN", "program": "dft", "known_error": "On magnetic metals in our tests, it missed measured formation enthalpies by 0.08 eV per atom and volumes by 2% on average. Its competing phases and elements may have used any of our builds. Put on one zero, their energies agreed within 0.13 meV per atom in nine of ten, but about one magnetic run in fifty ended in another state."}, "notes": ["A learned potential took the relaxation's first steps, and DFT finished it. No distortion of lower symmetry was looked for, except any that an order of spins or orbitals brings, so the crystal may be unstable against one.", "The hull is built from a list of measured and predicted phases of these elements, in the same method. Most of those were relaxed by a learned potential and then loosely by DFT, which in a few left the potential's cell as it was.", "In our tests the cohesive energies of 22 transition metals missed by 0.4 eV per atom on average, and a compound carries its elements' errors in proportion.", "The states at the Fermi level are averaged over about 0.1 eV.", "A label such as S1 counts that element's sites, in the structure's order.", "The formation energy is relative to hcp Zn, antiferromagnetic δ-Mn (lower in r²SCAN than its usual form) and orthorhombic S₈.", "Without a U, r²SCAN can turn an insulating sulfide or selenide with moments into a metal, as r²SCAN did GaV₄S₈ in our tests, though most such metals had no gap in HSE06 either.", "r²SCAN can give a metal moments that are too large, or that the real one lacks, and can choose the wrong order."], "caution": "Some of these results are doubtful; see the notes after them.", "structure": {"cell": {"a": 9.895}, "sites": [["Zn", "4a", 0, 0, 0], ["Mn", "16e", 0.381, 0.381, 0.381], ["S", "16e", 0.1348, 0.1348, 0.1348], ["S", "16e", 0.619, 0.619, 0.619]], "relaxed_in": "r²SCAN", "before_relaxation": {"source": "a calculated one from the Alexandria database", "space_group": "F-43m", "cell": {"a": 9.751}, "sites": [["Zn", "4a", 0, 0, 0], ["Mn", "16e", 0.3803, 0.3803, 0.3803], ["S", "16e", 0.1365, 0.1365, 0.1365], ["S", "16e", 0.6163, 0.6163, 0.6163]]}}, "values": {"formation_energy_eV_per_atom": -0.833, "energy_above_hull_meV_per_atom": 32, "cohesive_energy_eV_per_atom": 3.76, "band_gap_eV": 0.0, "states_at_fermi_level_per_eV_per_atom": 0.33, "unenhanced_sommerfeld_coefficient_mJ_per_K2_per_mol_of_atoms": 0.77, "density_g_per_cm3": 3.71, "volume_Å3_per_atom": 18.63, "magnetic_order": "ferromagnetic", "kind_of_order_is_decided_in_this_method": true, "net_moment_μB_per_formula_unit": 14.0, "dimensions_of_bonding": 3, "is_polar": false, "nearest_neighbours_Å": {"Zn–S": 2.31, "Mn–S": 2.36}, "neighbours": {"Zn": "4 S at 2.31 Å [ZnS₄ tetrahedron]", "Mn": "6 S (3 at 2.36 and 3 at 2.45 Å) [MnS₆ octahedron, angles 82 to 94°]", "S1": "1 Zn at 2.31 Å and 3 Mn at 2.45 Å", "S2": "3 Mn at 2.36 Å"}, "shortest_distances_of_other_pairs_Å": {"Mn–Mn": 3.33}, "lowest_mixture_of_other_formulas": [{"formula": "MnS2", "space_group": "P-3m1", "share_of_atoms": 0.692, "formation_energy_eV_per_atom": -0.782, "structure_is_by_analogy": true}, {"formula": "MnS", "space_group": "F-43m", "share_of_atoms": 0.154, "formation_energy_eV_per_atom": -1.12, "structure_is_from": "the Materials Project"}, {"formula": "ZnS", "space_group": "F-43m", "share_of_atoms": 0.154, "formation_energy_eV_per_atom": -0.982, "structure_is_from": "the Materials Project"}], "energy_above_that_mixture_meV_per_atom": 32}, "notes_on_the_results": {"notes": ["Through its 4 S, Zn shares corners with 12 Mn. Through its 6 S, Mn shares edges with 6 Mn, and corners with 3 Zn.", "The MnS in the mixture lies 45 meV per atom below its usual form, which is in space group Fm-3m (COD 9008675).", "Learned potentials relaxed some other structures of this formula and put them higher, and DFT didn't calculate them, so one may still be lower. The nearest is in space group R-3m, and is estimated to lie about 40 meV per atom higher.", "The relaxed crystal is itself among the listed phases, one from Alexandria."]}, "run_times": {"relaxation_and_ground_state": ["The learned potential PET-OMat, first guess at the structure, which DFT may not use (13 atoms): 9 s on 4 vCPUs (AMD EPYC).", "r²SCAN single point, 5 runs (13 atoms, spin-polarised): from 14 s (4×4×4 k-mesh) to 25 s (432 k-points) on 4 vCPUs (AMD EPYC), summing to 97 s.", "r²SCAN single point, 7 runs (spin-polarised): from 9 s (26 atoms, 108 k-points, light settings) to 32 s (26 atoms, 216 k-points) on 16 vCPUs (AMD EPYC), summing to 1.9 min.", "r²SCAN relaxation, 6 runs (spin-polarised): from 15 s (13 atoms, 6×6×6 k-mesh, 6 steps) to 43 s (26 atoms, 96 k-points, 8 steps) on 16 vCPUs (AMD EPYC), summing to 2.5 min.", "r²SCAN single point with band energies (13 atoms, 432 k-points, bands at 45 k-points, spin-polarised): 17 s on 16 vCPUs (AMD EPYC).", "r²SCAN single point with band energies (13 atoms, 432 k-points, bands at 2 k-points, spin-polarised): 27 s on 4 vCPUs (AMD EPYC).", "Together these used 85 vCPU-minutes."]}}